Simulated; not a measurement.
{"material": "amorphous Sn₀.₈Ga₀.₂O₁.₉ on GaN", "family": "amorphous insulators on GaN and silicon carbide", "design": {"channel": "GaN", "host": "Sn", "guest": "Ga", "share": 0.2, "nitrogen": 0}, "what": "one periodic stack of amorphous Sn₀.₈Ga₀.₂O₁.₉ and GaN(0001), with two interfaces", "formula": "Ga128Sn32H18N120O85", "method": "Quenched from the melt with the learned potential PET-MAD, and partly relaxed in r²SCAN with the channel's inner planes held. The barriers use this stack's line-up, HSE06 edges for the channel, and dielectric-dependent PBE0 edges for the vibrating glass. The channel is two mirrored halves, whose backs are capped with hydrogen and face each other across a gap.", "check_against_measurements": {"summary": "Barriers for holes were compared with 18 photoemission values from three groups, mostly of simple oxides on GaN. A change of insulator within one group's values was 0.63 eV off, against 1.03 eV for predicting no change, but among the metal oxides alone it was hardly better than predicting no change. Barriers for electrons failed the same check (1.6 eV off, no better than no change), and oxynitrides, the interface's own dipole and the other properties are unchecked.", "properties": {"barrier for holes": {"bar": "missed, with an error in a change of 0.63 eV, where 0.5 was allowed and predicting no change gives 1.03", "least_change_taken_as_resolved": "0.65 eV"}}, "failed": {"barrier for electrons": "an error in a change of 1.63 eV, against a bar of 0.50 and 1.60 for predicting no change"}}, "caveats": ["The hybrid's gaps of these glasses can miss those of real films by about 2 eV either way. Silica's is 9.9 eV against a measured 8.9 (Afanas'ev and Stesmans, 2000), and MgO's barriers on GaN are 2.3 eV for holes and 0.1 for electrons, against a measured 1.2 and 2.8 (Supardan and colleagues, 2019)."], "caution": "Some of these results are doubtful; see the notes after them.", "quench_ps": 13.8, "barriers_ev": {"electrons": -1.322, "holes": 1.23}, "r2scan_gap_at_one_k_point_ev": 1.462, "largest_force_left_ev_angstrom": 0.26, "structure_from_learned_potential": {"lattice_angstrom": [[9.567, 5.524, 0.0], [-9.567, 5.524, 0.0], [0.0, 0.0, 46.157]], "sites_fractional": [["Ga", 0.9986, 0.4985, 0.6092], ["Ga", 0.1718, 0.8363, 0.6062], ["Ga", 0.008, 0.0007, 0.6107], ["Ga", 0.166, 0.3343, 0.6089], ["Ga", 0.3338, 0.6677, 0.6081], ["Ga", 0.3356, 0.1705, 0.6049], ["Ga", 0.4995, 0.4994, 0.6071], ["Ga", 0.6663, 0.8334, 0.6073], ["Ga", 0.5032, 0.0015, 0.6073], ["Ga", 0.6677, 0.3347, 0.6091], ["Ga", 0.8311, 0.6688, 0.6071], ["Ga", 0.8356, 0.1663, 0.6099], ["N", 0.1652, 0.6642, 0.5944], ["N", 0.3388, 0.0042, 0.5924], ["N", 0.1664, 0.1699, 0.5937], ["N", 0.3322, 0.5004, 0.5943], ["N", 0.4996, 0.8325, 0.5933], ["N", 0.5048, 0.3367, 0.5931], ["N", 0.6643, 0.667, 0.5933], ["N", 0.8384, 0.0007, 0.5956], ["N", 0.6712, 0.1695, 0.5949], ["N", 0.834, 0.5013, 0.5946], ["N", 0.0015, 0.8326, 0.5941], ["N", 0.9988, 0.3326, 0.5948], ["Ga", 0.1662, 0.6657, 0.552], ["Ga", 0.3345, 0.0005, 0.5509], ["Ga", 0.1656, 0.167, 0.5518], ["Ga", 0.3329, 0.4999, 0.552], ["Ga", 0.4998, 0.8329, 0.5515], ["Ga", 0.5014, 0.3341, 0.5513], ["Ga", 0.6662, 0.6668, 0.5514], ["Ga", 0.8348, 0.0006, 0.5527], ["Ga", 0.6677, 0.1673, 0.5523], ["Ga", 0.8335, 0.5, 0.5522], ["Ga", 0.0001, 0.8337, 0.5519], ["Ga", 0.9996, 0.333, 0.5523], ["N", 0.0, 0.5, 0.5377], ["N", 0.1667, 0.8333, 0.5377], ["N", 0.0, 0.0, 0.5377], ["N", 0.1667, 0.3333, 0.5377], ["N", 0.3333, 0.6667, 0.5377], ["N", 0.3333, 0.1667, 0.5377], ["N", 0.5, 0.5, 0.5377], ["N", 0.6667, 0.8333, 0.5377], ["N", 0.5, 0.0, 0.5377], ["N", 0.6667, 0.3333, 0.5377], ["N", 0.8333, 0.6667, 0.5377], ["N", 0.8333, 0.1667, 0.5377], ["Ga", 0.0, 0.5, 0.4953], ["Ga", 0.1667, 0.8333, 0.4953], ["Ga", 0.0, 0.0, 0.4953], ["Ga", 0.1667, 0.3333, 0.4953], ["Ga", 0.3333, 0.6667, 0.4953], ["Ga", 0.3333, 0.1667, 0.4953], ["Ga", 0.5, 0.5, 0.4953], ["Ga", 0.6667, 0.8333, 0.4953], ["Ga", 0.5, 0.0, 0.4953], ["Ga", 0.6667, 0.3333, 0.4953], ["Ga", 0.8333, 0.6667, 0.4953], ["Ga", 0.8333, 0.1667, 0.4953], ["N", 0.1667, 0.6667, 0.4815], ["N", 0.3333, 1.0, 0.4815], ["N", 0.1667, 0.1667, 0.4815], ["N", 0.3333, 0.5, 0.4815], ["N", 0.5, 0.8333, 0.4815], ["N", 0.5, 0.3333, 0.4815], ["N", 0.6667, 0.6667, 0.4815], ["N", 0.8333, 1.0, 0.4815], ["N", 0.6667, 0.1667, 0.4815], ["N", 0.8333, 0.5, 0.4815], ["N", 0.0, 0.8333, 0.4815], ["N", 1.0, 0.3333, 0.4815], ["Ga", 0.1667, 0.6667, 0.4391], ["Ga", 0.3333, 1.0, 0.4391], ["Ga", 0.1667, 0.1667, 0.4391], ["Ga", 0.3333, 0.5, 0.4391], ["Ga", 0.5, 0.8333, 0.4391], ["Ga", 0.5, 0.3333, 0.4391], ["Ga", 0.6667, 0.6667, 0.4391], ["Ga", 0.8333, 1.0, 0.4391], ["Ga", 0.6667, 0.1667, 0.4391], ["Ga", 0.8333, 0.5, 0.4391], ["Ga", 0.0, 0.8333, 0.4391], ["Ga", 1.0, 0.3333, 0.4391], ["N", 0.0, 0.5, 0.4252], ["N", 0.1667, 0.8333, 0.4252], ["N", 0.0, 0.0, 0.4252], ["N", 0.1667, 0.3333, 0.4252], ["N", 0.3333, 0.6667, 0.4252], ["N", 0.3333, 0.1667, 0.4252], ["N", 0.5, 0.5, 0.4252], ["N", 0.6667, 0.8333, 0.4252], ["N", 0.5, 0.0, 0.4252], ["N", 0.6667, 0.3333, 0.4252], ["N", 0.8333, 0.6667, 0.4252], ["N", 0.8333, 0.1667, 0.4252], ["Ga", 0.0, 0.5, 0.3828], ["Ga", 0.1667, 0.8333, 0.3828], ["Ga", 0.0, 0.0, 0.3828], ["Ga", 0.1667, 0.3333, 0.3828], ["Ga", 0.3333, 0.6667, 0.3828], ["Ga", 0.3333, 0.1667, 0.3828], ["Ga", 0.5, 0.5, 0.3828], ["Ga", 0.6667, 0.8333, 0.3828], ["Ga", 0.5, 0.0, 0.3828], ["Ga", 0.6667, 0.3333, 0.3828], ["Ga", 0.8333, 0.6667, 0.3828], ["Ga", 0.8333, 0.1667, 0.3828], ["N", 0.1667, 0.6667, 0.3689], ["N", 0.3333, 1.0, 0.3689], ["N", 0.1667, 0.1667, 0.3689], ["N", 0.3333, 0.5, 0.3689], ["N", 0.5, 0.8333, 0.3689], ["N", 0.5, 0.3333, 0.3689], ["N", 0.6667, 0.6667, 0.3689], ["N", 0.8333, 1.0, 0.3689], ["N", 0.6667, 0.1667, 0.3689], ["N", 0.8333, 0.5, 0.3689], ["N", 0.0, 0.8333, 0.3689], ["N", 1.0, 0.3333, 0.3689], ["H", 0.3333, 1.0, 0.3468], ["H", 0.1667, 0.1667, 0.3468], ["H", 0.3333, 0.5, 0.3468], ["H", 0.5, 0.8333, 0.3468], ["H", 0.6667, 0.6667, 0.3468], ["H", 0.6667, 0.1667, 0.3468], ["H", 0.8333, 0.5, 0.3468], ["H", 0.0, 0.8333, 0.3468], ["H", 1.0, 0.3333, 0.3468], ["Ga", 0.0034, 0.5015, 0.9986], ["Ga", 0.1673, 0.8329, 0.9997], ["Ga", 0.0014, 0.9959, 0.0008], ["Ga", 0.1644, 0.331, 0.9996], ["Ga", 0.3376, 0.6702, 0.0011], ["Ga", 0.3337, 0.1664, 0.0001], ["Ga", 0.5032, 0.5011, 0.9998], ["Ga", 0.6684, 0.837, 0.0012], ["Ga", 0.4979, 0.0012, 0.9994], ["Ga", 0.6649, 0.3314, 0.9993], ["Ga", 0.8326, 0.664, 0.0002], ["Ga", 0.8364, 0.1656, 0.0008], ["N", 0.1695, 0.6666, 0.0142], ["N", 0.3341, 0.0002, 0.0143], ["N", 0.1655, 0.1665, 0.0139], ["N", 0.3334, 0.498, 0.013], ["N", 0.5012, 0.8371, 0.0144], ["N", 0.501, 0.3351, 0.0143], ["N", 0.6681, 0.6694, 0.0142], ["N", 0.836, 0.9995, 0.0147], ["N", 0.6682, 0.1661, 0.0132], ["N", 0.834, 0.4972, 0.0132], ["N", 0.9983, 0.8296, 0.0146], ["N", 0.0002, 0.3333, 0.014], ["Ga", 0.1667, 0.6667, 0.0559], ["Ga", 0.3334, 0.9998, 0.056], ["Ga", 0.1667, 0.1669, 0.056], ["Ga", 0.3333, 0.4993, 0.0558], ["Ga", 0.5001, 0.8343, 0.0564], ["Ga", 0.5003, 0.3336, 0.056], ["Ga", 0.6672, 0.6671, 0.0562], ["Ga", 0.834, 0.9999, 0.0565], ["Ga", 0.6668, 0.1667, 0.0557], ["Ga", 0.8337, 0.4994, 0.0556], ["Ga", 0.9999, 0.8327, 0.0562], ["Ga", 0.0002, 0.3338, 0.056], ["N", 0.0, 0.5, 0.0701], ["N", 0.1667, 0.8333, 0.0701], ["N", 0.0, 0.0, 0.0701], ["N", 0.1667, 0.3333, 0.0701], ["N", 0.3333, 0.6667, 0.0701], ["N", 0.3333, 0.1667, 0.0701], ["N", 0.5, 0.5, 0.0701], ["N", 0.6667, 0.8333, 0.0701], ["N", 0.5, 0.0, 0.0701], ["N", 0.6667, 0.3333, 0.0701], ["N", 0.8333, 0.6667, 0.0701], ["N", 0.8333, 0.1667, 0.0701], ["Ga", 0.0, 0.5, 0.1125], ["Ga", 0.1667, 0.8333, 0.1125], ["Ga", 0.0, 0.0, 0.1125], ["Ga", 0.1667, 0.3333, 0.1125], ["Ga", 0.3333, 0.6667, 0.1125], ["Ga", 0.3333, 0.1667, 0.1125], ["Ga", 0.5, 0.5, 0.1125], ["Ga", 0.6667, 0.8333, 0.1125], ["Ga", 0.5, 0.0, 0.1125], ["Ga", 0.6667, 0.3333, 0.1125], ["Ga", 0.8333, 0.6667, 0.1125], ["Ga", 0.8333, 0.1667, 0.1125], ["N", 0.1667, 0.6667, 0.1264], ["N", 0.3333, 1.0, 0.1264], ["N", 0.1667, 0.1667, 0.1264], ["N", 0.3333, 0.5, 0.1264], ["N", 0.5, 0.8333, 0.1264], ["N", 0.5, 0.3333, 0.1264], ["N", 0.6667, 0.6667, 0.1264], ["N", 0.8333, 1.0, 0.1264], ["N", 0.6667, 0.1667, 0.1264], ["N", 0.8333, 0.5, 0.1264], ["N", 0.0, 0.8333, 0.1264], ["N", 1.0, 0.3333, 0.1264], ["Ga", 0.1667, 0.6667, 0.1688], ["Ga", 0.3333, 1.0, 0.1688], ["Ga", 0.1667, 0.1667, 0.1688], ["Ga", 0.3333, 0.5, 0.1688], ["Ga", 0.5, 0.8333, 0.1688], ["Ga", 0.5, 0.3333, 0.1688], ["Ga", 0.6667, 0.6667, 0.1688], ["Ga", 0.8333, 1.0, 0.1688], ["Ga", 0.6667, 0.1667, 0.1688], ["Ga", 0.8333, 0.5, 0.1688], ["Ga", 0.0, 0.8333, 0.1688], ["Ga", 1.0, 0.3333, 0.1688], ["N", 0.0, 0.5, 0.1827], ["N", 0.1667, 0.8333, 0.1827], ["N", 0.0, 0.0, 0.1827], ["N", 0.1667, 0.3333, 0.1827], ["N", 0.3333, 0.6667, 0.1827], ["N", 0.3333, 0.1667, 0.1827], ["N", 0.5, 0.5, 0.1827], ["N", 0.6667, 0.8333, 0.1827], ["N", 0.5, 0.0, 0.1827], ["N", 0.6667, 0.3333, 0.1827], ["N", 0.8333, 0.6667, 0.1827], ["N", 0.8333, 0.1667, 0.1827], ["Ga", 0.0, 0.5, 0.2251], ["Ga", 0.1667, 0.8333, 0.2251], ["Ga", 0.0, 0.0, 0.2251], ["Ga", 0.1667, 0.3333, 0.2251], ["Ga", 0.3333, 0.6667, 0.2251], ["Ga", 0.3333, 0.1667, 0.2251], ["Ga", 0.5, 0.5, 0.2251], ["Ga", 0.6667, 0.8333, 0.2251], ["Ga", 0.5, 0.0, 0.2251], ["Ga", 0.6667, 0.3333, 0.2251], ["Ga", 0.8333, 0.6667, 0.2251], ["Ga", 0.8333, 0.1667, 0.2251], ["N", 0.1667, 0.6667, 0.2389], ["N", 0.3333, 1.0, 0.2389], ["N", 0.1667, 0.1667, 0.2389], ["N", 0.3333, 0.5, 0.2389], ["N", 0.5, 0.8333, 0.2389], ["N", 0.5, 0.3333, 0.2389], ["N", 0.6667, 0.6667, 0.2389], ["N", 0.8333, 1.0, 0.2389], ["N", 0.6667, 0.1667, 0.2389], ["N", 0.8333, 0.5, 0.2389], ["N", 0.0, 0.8333, 0.2389], ["N", 1.0, 0.3333, 0.2389], ["H", 0.3333, 1.0, 0.261], ["H", 0.1667, 0.1667, 0.261], ["H", 0.3333, 0.5, 0.261], ["H", 0.5, 0.8333, 0.261], ["H", 0.6667, 0.6667, 0.261], ["H", 0.6667, 0.1667, 0.261], ["H", 0.8333, 0.5, 0.261], ["H", 0.0, 0.8333, 0.261], ["H", 1.0, 0.3333, 0.261], ["O", 0.5204, 0.9832, 0.6465], ["O", 0.1757, 0.2235, 0.9088], ["O", 0.6293, 0.3042, 0.8503], ["O", 0.4938, 0.3436, 0.9126], ["O", 0.0437, 0.7839, 0.8041], ["Sn", 0.3985, 0.71, 0.7985], ["O", 0.4713, 0.5818, 0.8006], ["Sn", 0.2195, 0.8409, 0.8282], ["O", 0.325, 0.9686, 0.7516], ["O", 0.4804, 0.4852, 0.6473], ["O", 0.671, 0.6433, 0.9117], ["O", 0.588, 0.1331, 0.909], ["Sn", 0.1358, 0.0498, 0.8823], ["Sn", 0.0059, 0.1405, 0.936], ["O", 0.1199, 0.6657, 0.7416], ["O", 0.3643, 0.5427, 0.9148], ["O", 0.6399, 0.2009, 0.7956], ["Sn", 0.0443, 0.309, 0.8446], ["O", 0.1177, 0.6718, 0.8554], ["O", 0.6657, 0.8287, 0.6473], ["O", 0.5006, 0.6458, 0.694], ["O", 0.3462, 0.2429, 0.7566], ["Sn", 0.4913, 0.3247, 0.6728], ["O", 0.5042, 0.0215, 0.9588], ["O", 0.9349, 0.7342, 0.7541], ["O", 0.7871, 0.4509, 0.763], ["O", 0.141, 0.3278, 0.9584], ["O", 0.3246, 0.1733, 0.9617], ["O", 0.9335, 0.3798, 0.8677], ["O", 0.2754, 0.0227, 0.9048], ["Sn", 0.7831, 0.29, 0.7392], ["Sn", 0.809, 0.9917, 0.877], ["Sn", 0.8545, 0.0231, 0.7315], ["O", 0.7621, 0.8727, 0.7619], ["Ga", 0.4106, 0.4922, 0.7647], ["O", 0.5757, 0.5323, 0.7481], ["O", 0.4043, 0.1334, 0.6923], ["Ga", 0.4326, 0.0142, 0.7179], ["O", 0.5743, 0.1785, 0.7388], ["O", 0.8356, 0.1458, 0.9067], ["Sn", 0.6791, 0.6341, 0.8689], ["O", 0.7919, 0.4403, 0.9055], ["Sn", 0.0826, 0.806, 0.7225], ["O", 0.8417, 0.1392, 0.9608], ["Sn", 0.0053, 0.6075, 0.7786], ["O", 0.6586, 0.4974, 0.6923], ["Sn", 0.0391, 0.272, 0.7769], ["O", 0.2241, 0.8644, 0.6444], ["O", 0.09, 0.908, 0.851], ["Sn", 0.6761, 0.9869, 0.6741], ["Sn", 0.2098, 0.012, 0.6692], ["O", 0.3593, 0.6378, 0.756], ["Sn", 0.9931, 0.3224, 0.6772], ["O", 0.8176, 0.1493, 0.7627], ["Sn", 0.4407, 0.1464, 0.7741], ["O", 0.0242, 0.5049, 0.9595], ["O", 0.2511, 0.8688, 0.6963], ["Sn", 0.7076, 0.0709, 0.8054], ["O", 0.8398, 0.6131, 0.8575], ["O", 0.7126, 0.0795, 0.8532], ["O", 0.7594, 0.6289, 0.8059], ["O", 0.159, 0.362, 0.6488], ["Ga", 0.1902, 0.5405, 0.7367], ["O", 0.6532, 0.8564, 0.9613], ["O", 0.9111, 0.1754, 0.8128], ["O", 0.7933, 0.6463, 0.6463], ["Sn", 0.5387, 0.6908, 0.9356], ["Sn", 0.715, 0.4109, 0.8067], ["O", 0.0365, 0.107, 0.7568], ["Ga", 0.0048, 0.8132, 0.9436], ["O", 0.0074, 0.4147, 0.7558], ["O", 0.3601, 0.0448, 0.8177], ["O", 0.2182, 0.4407, 0.8673], ["O", 0.0236, 0.1971, 0.7059], ["O", 0.64, 0.3227, 0.9597], ["Sn", 0.3515, 0.3817, 0.8894], ["O", 0.3768, 0.7625, 0.843], ["O", 0.3412, 0.1845, 0.6442], ["Sn", 0.6778, 0.4875, 0.9359], ["O", 0.5021, 0.3226, 0.8033], ["Sn", 0.3326, 0.5076, 0.6731], ["O", 0.8391, 0.1596, 0.6511], ["O", 0.6243, 0.8701, 0.9063], ["O", 0.9995, 0.9823, 0.9606], ["O", 0.3315, 0.67, 0.6487], ["Sn", 0.7341, 0.2537, 0.8796], ["Ga", 0.9174, 0.7688, 0.8314], ["Sn", 0.7394, 0.6859, 0.7649], ["O", 0.7834, 0.826, 0.8515], ["O", 0.0079, 0.1237, 0.8605], ["O", 0.3596, 0.6678, 0.9608], ["O", 0.8687, 0.3856, 0.7007], ["Ga", 0.3569, 0.8344, 0.6667], ["O", 0.044, 0.9951, 0.6488], ["Ga", 0.2519, 0.6235, 0.8673], ["O", 0.492, 0.5018, 0.8597], ["Sn", 0.6821, 0.6915, 0.6768], ["O", 0.9699, 0.4734, 0.6494], ["O", 0.6626, 0.3433, 0.6495], ["Sn", 0.1887, 0.5215, 0.9398], ["Sn", 0.9745, 0.5931, 0.8873], ["O", 0.1193, 0.0037, 0.7098], ["O", 0.7737, 0.8869, 0.6971], ["O", 0.9446, 0.9757, 0.9063], ["Sn", 0.4304, 0.1462, 0.9314], ["O", 0.543, 0.5373, 0.9605], ["O", 0.8361, 0.6575, 0.9599], ["Sn", 0.2016, 0.2066, 0.7265], ["O", 0.1572, 0.832, 0.9613], ["O", 0.1711, 0.4951, 0.6974], ["Ga", 0.4406, 0.2194, 0.8378], ["O", 0.3308, 0.336, 0.6941], ["O", 0.7583, 0.1147, 0.7094], ["Sn", 0.836, 0.5158, 0.673], ["O", 0.1553, 0.5992, 0.904], ["O", 0.306, 0.2186, 0.8609], ["O", 0.5405, 0.9086, 0.7931], ["O", 0.9166, 0.4788, 0.8128], ["O", 0.9398, 0.7014, 0.6926], ["O", 0.2146, 0.7047, 0.7975], ["O", 0.1581, 0.3887, 0.8093], ["Sn", 0.6637, 0.0295, 0.9354], ["O", 0.4934, 0.9051, 0.6977], ["O", 0.2232, 0.3802, 0.7496], ["O", 0.9819, 0.7538, 0.9068]]}, "structure_after_r2scan": {"lattice_angstrom": [[9.567, 5.524, 0.0], [-9.567, 5.524, 0.0], [0.0, 0.0, 46.157]], "sites_fractional": [["Ga", 0.9946, 0.4975, 0.6086], ["Ga", 0.1685, 0.8347, 0.6057], ["Ga", 0.0028, 0.9979, 0.6104], ["Ga", 0.1622, 0.333, 0.6082], ["Ga", 0.3321, 0.6671, 0.6076], ["Ga", 0.3315, 0.168, 0.6039], ["Ga", 0.497, 0.4993, 0.6073], ["Ga", 0.6637, 0.8304, 0.6109], ["Ga", 0.5009, 0.0002, 0.6071], ["Ga", 0.6639, 0.3324, 0.6081], ["Ga", 0.8277, 0.6663, 0.6082], ["Ga", 0.8318, 0.1642, 0.61], ["N", 0.163, 0.6629, 0.5944], ["N", 0.3361, 0.002, 0.5923], ["N", 0.1618, 0.1677, 0.5936], ["N", 0.3293, 0.4993, 0.5941], ["N", 0.4997, 0.8317, 0.594], ["N", 0.5011, 0.3357, 0.5931], ["N", 0.6622, 0.6673, 0.5942], ["N", 0.8332, 0.9977, 0.5964], ["N", 0.6684, 0.1676, 0.5947], ["N", 0.8306, 0.4997, 0.5944], ["N", 0.9981, 0.8304, 0.5942], ["N", 0.9948, 0.3312, 0.5948], ["Ga", 0.166, 0.6656, 0.5518], ["Ga", 0.3344, 0.0001, 0.5507], ["Ga", 0.1647, 0.1666, 0.5516], ["Ga", 0.3327, 0.4998, 0.5518], ["Ga", 0.5007, 0.8329, 0.5519], ["Ga", 0.5011, 0.3344, 0.5512], ["Ga", 0.6661, 0.6675, 0.552], ["Ga", 0.8333, 0.9994, 0.5531], ["Ga", 0.6674, 0.167, 0.5521], ["Ga", 0.8331, 0.5003, 0.552], ["Ga", 0.9992, 0.8332, 0.552], ["Ga", 0.9989, 0.3327, 0.5522], ["N", 0.0, 0.5, 0.5377], ["N", 0.1667, 0.8333, 0.5377], ["N", 0.0, 0.0, 0.5377], ["N", 0.1667, 0.3333, 0.5377], ["N", 0.3333, 0.6667, 0.5377], ["N", 0.3333, 0.1667, 0.5377], ["N", 0.5, 0.5, 0.5377], ["N", 0.6667, 0.8333, 0.5377], ["N", 0.5, 0.0, 0.5377], ["N", 0.6667, 0.3333, 0.5377], ["N", 0.8333, 0.6667, 0.5377], ["N", 0.8333, 0.1667, 0.5377], ["Ga", 0.0, 0.5, 0.4953], ["Ga", 0.1667, 0.8333, 0.4953], ["Ga", 0.0, 0.0, 0.4953], ["Ga", 0.1667, 0.3333, 0.4953], ["Ga", 0.3333, 0.6667, 0.4953], ["Ga", 0.3333, 0.1667, 0.4953], ["Ga", 0.5, 0.5, 0.4953], ["Ga", 0.6667, 0.8333, 0.4953], ["Ga", 0.5, 0.0, 0.4953], ["Ga", 0.6667, 0.3333, 0.4953], ["Ga", 0.8333, 0.6667, 0.4953], ["Ga", 0.8333, 0.1667, 0.4953], ["N", 0.1667, 0.6667, 0.4815], ["N", 0.3333, 1.0, 0.4815], ["N", 0.1667, 0.1667, 0.4815], ["N", 0.3333, 0.5, 0.4815], ["N", 0.5, 0.8333, 0.4815], ["N", 0.5, 0.3333, 0.4815], ["N", 0.6667, 0.6667, 0.4815], ["N", 0.8333, 1.0, 0.4815], ["N", 0.6667, 0.1667, 0.4815], ["N", 0.8333, 0.5, 0.4815], ["N", 0.0, 0.8333, 0.4815], ["N", 1.0, 0.3333, 0.4815], ["Ga", 0.1667, 0.6667, 0.4391], ["Ga", 0.3333, 1.0, 0.4391], ["Ga", 0.1667, 0.1667, 0.4391], ["Ga", 0.3333, 0.5, 0.4391], ["Ga", 0.5, 0.8333, 0.4391], ["Ga", 0.5, 0.3333, 0.4391], ["Ga", 0.6667, 0.6667, 0.4391], ["Ga", 0.8333, 1.0, 0.4391], ["Ga", 0.6667, 0.1667, 0.4391], ["Ga", 0.8333, 0.5, 0.4391], ["Ga", 0.0, 0.8333, 0.4391], ["Ga", 1.0, 0.3333, 0.4391], ["N", 0.0, 0.5, 0.4252], ["N", 0.1667, 0.8333, 0.4252], ["N", 0.0, 0.0, 0.4252], ["N", 0.1667, 0.3333, 0.4252], ["N", 0.3333, 0.6667, 0.4252], ["N", 0.3333, 0.1667, 0.4252], ["N", 0.5, 0.5, 0.4252], ["N", 0.6667, 0.8333, 0.4252], ["N", 0.5, 0.0, 0.4252], ["N", 0.6667, 0.3333, 0.4252], ["N", 0.8333, 0.6667, 0.4252], ["N", 0.8333, 0.1667, 0.4252], ["Ga", 0.0, 0.5, 0.3828], ["Ga", 0.1667, 0.8333, 0.3828], ["Ga", 0.0, 0.0, 0.3828], ["Ga", 0.1667, 0.3333, 0.3828], ["Ga", 0.3333, 0.6667, 0.3828], ["Ga", 0.3333, 0.1667, 0.3828], ["Ga", 0.5, 0.5, 0.3828], ["Ga", 0.6667, 0.8333, 0.3828], ["Ga", 0.5, 0.0, 0.3828], ["Ga", 0.6667, 0.3333, 0.3828], ["Ga", 0.8333, 0.6667, 0.3828], ["Ga", 0.8333, 0.1667, 0.3828], ["N", 0.1667, 0.6667, 0.3689], ["N", 0.3333, 1.0, 0.3689], ["N", 0.1667, 0.1667, 0.3689], ["N", 0.3333, 0.5, 0.3689], ["N", 0.5, 0.8333, 0.3689], ["N", 0.5, 0.3333, 0.3689], ["N", 0.6667, 0.6667, 0.3689], ["N", 0.8333, 1.0, 0.3689], ["N", 0.6667, 0.1667, 0.3689], ["N", 0.8333, 0.5, 0.3689], ["N", 0.0, 0.8333, 0.3689], ["N", 1.0, 0.3333, 0.3689], ["H", 0.3333, 1.0, 0.3468], ["H", 0.1667, 0.1667, 0.3468], ["H", 0.3333, 0.5, 0.3468], ["H", 0.5, 0.8333, 0.3468], ["H", 0.6667, 0.6667, 0.3468], ["H", 0.6667, 0.1667, 0.3468], ["H", 0.8333, 0.5, 0.3468], ["H", 0.0, 0.8333, 0.3468], ["H", 1.0, 0.3333, 0.3468], ["Ga", 0.005, 0.5014, 0.9984], ["Ga", 0.1687, 0.8329, 0.9996], ["Ga", 0.0019, 0.9951, 0.0008], ["Ga", 0.1651, 0.3304, 0.9995], ["Ga", 0.3387, 0.6698, 0.0006], ["Ga", 0.3347, 0.1659, 0.9998], ["Ga", 0.5045, 0.5007, 0.9995], ["Ga", 0.6697, 0.8365, 0.0011], ["Ga", 0.4987, 0.0008, 0.9994], ["Ga", 0.6661, 0.3309, 0.9992], ["Ga", 0.8338, 0.6636, 0.9998], ["Ga", 0.8369, 0.1653, 0.0013], ["N", 0.1711, 0.6666, 0.0138], ["N", 0.3351, 0.0, 0.0141], ["N", 0.1666, 0.1661, 0.0135], ["N", 0.3346, 0.4977, 0.0126], ["N", 0.5022, 0.8365, 0.014], ["N", 0.502, 0.3347, 0.0139], ["N", 0.6694, 0.6689, 0.0138], ["N", 0.8369, 0.9989, 0.0147], ["N", 0.6685, 0.1656, 0.0132], ["N", 0.8354, 0.4972, 0.0128], ["N", 0.9992, 0.8289, 0.0143], ["N", 0.0015, 0.3334, 0.0138], ["Ga", 0.167, 0.6667, 0.0559], ["Ga", 0.3335, 0.9998, 0.0561], ["Ga", 0.1668, 0.1669, 0.056], ["Ga", 0.3335, 0.4993, 0.0557], ["Ga", 0.5, 0.8342, 0.0563], ["Ga", 0.5003, 0.3336, 0.056], ["Ga", 0.6674, 0.667, 0.0561], ["Ga", 0.834, 0.9997, 0.0566], ["Ga", 0.6666, 0.1666, 0.0559], ["Ga", 0.8339, 0.4995, 0.0555], ["Ga", 0.9998, 0.8325, 0.0562], ["Ga", 0.0004, 0.3339, 0.0561], ["N", 0.0, 0.5, 0.0701], ["N", 0.1667, 0.8333, 0.0701], ["N", 0.0, 0.0, 0.0701], ["N", 0.1667, 0.3333, 0.0701], ["N", 0.3333, 0.6667, 0.0701], ["N", 0.3333, 0.1667, 0.0701], ["N", 0.5, 0.5, 0.0701], ["N", 0.6667, 0.8333, 0.0701], ["N", 0.5, 0.0, 0.0701], ["N", 0.6667, 0.3333, 0.0701], ["N", 0.8333, 0.6667, 0.0701], ["N", 0.8333, 0.1667, 0.0701], ["Ga", 0.0, 0.5, 0.1125], ["Ga", 0.1667, 0.8333, 0.1125], ["Ga", 0.0, 0.0, 0.1125], ["Ga", 0.1667, 0.3333, 0.1125], ["Ga", 0.3333, 0.6667, 0.1125], ["Ga", 0.3333, 0.1667, 0.1125], ["Ga", 0.5, 0.5, 0.1125], ["Ga", 0.6667, 0.8333, 0.1125], ["Ga", 0.5, 0.0, 0.1125], ["Ga", 0.6667, 0.3333, 0.1125], ["Ga", 0.8333, 0.6667, 0.1125], ["Ga", 0.8333, 0.1667, 0.1125], ["N", 0.1667, 0.6667, 0.1264], ["N", 0.3333, 1.0, 0.1264], ["N", 0.1667, 0.1667, 0.1264], ["N", 0.3333, 0.5, 0.1264], ["N", 0.5, 0.8333, 0.1264], ["N", 0.5, 0.3333, 0.1264], ["N", 0.6667, 0.6667, 0.1264], ["N", 0.8333, 1.0, 0.1264], ["N", 0.6667, 0.1667, 0.1264], ["N", 0.8333, 0.5, 0.1264], ["N", 0.0, 0.8333, 0.1264], ["N", 1.0, 0.3333, 0.1264], ["Ga", 0.1667, 0.6667, 0.1688], ["Ga", 0.3333, 1.0, 0.1688], ["Ga", 0.1667, 0.1667, 0.1688], ["Ga", 0.3333, 0.5, 0.1688], ["Ga", 0.5, 0.8333, 0.1688], ["Ga", 0.5, 0.3333, 0.1688], ["Ga", 0.6667, 0.6667, 0.1688], ["Ga", 0.8333, 1.0, 0.1688], ["Ga", 0.6667, 0.1667, 0.1688], ["Ga", 0.8333, 0.5, 0.1688], ["Ga", 0.0, 0.8333, 0.1688], ["Ga", 1.0, 0.3333, 0.1688], ["N", 0.0, 0.5, 0.1827], ["N", 0.1667, 0.8333, 0.1827], ["N", 0.0, 0.0, 0.1827], ["N", 0.1667, 0.3333, 0.1827], ["N", 0.3333, 0.6667, 0.1827], ["N", 0.3333, 0.1667, 0.1827], ["N", 0.5, 0.5, 0.1827], ["N", 0.6667, 0.8333, 0.1827], ["N", 0.5, 0.0, 0.1827], ["N", 0.6667, 0.3333, 0.1827], ["N", 0.8333, 0.6667, 0.1827], ["N", 0.8333, 0.1667, 0.1827], ["Ga", 0.0, 0.5, 0.2251], ["Ga", 0.1667, 0.8333, 0.2251], ["Ga", 0.0, 0.0, 0.2251], ["Ga", 0.1667, 0.3333, 0.2251], ["Ga", 0.3333, 0.6667, 0.2251], ["Ga", 0.3333, 0.1667, 0.2251], ["Ga", 0.5, 0.5, 0.2251], ["Ga", 0.6667, 0.8333, 0.2251], ["Ga", 0.5, 0.0, 0.2251], ["Ga", 0.6667, 0.3333, 0.2251], ["Ga", 0.8333, 0.6667, 0.2251], ["Ga", 0.8333, 0.1667, 0.2251], ["N", 0.1667, 0.6667, 0.2389], ["N", 0.3333, 1.0, 0.2389], ["N", 0.1667, 0.1667, 0.2389], ["N", 0.3333, 0.5, 0.2389], ["N", 0.5, 0.8333, 0.2389], ["N", 0.5, 0.3333, 0.2389], ["N", 0.6667, 0.6667, 0.2389], ["N", 0.8333, 1.0, 0.2389], ["N", 0.6667, 0.1667, 0.2389], ["N", 0.8333, 0.5, 0.2389], ["N", 0.0, 0.8333, 0.2389], ["N", 1.0, 0.3333, 0.2389], ["H", 0.3333, 1.0, 0.261], ["H", 0.1667, 0.1667, 0.261], ["H", 0.3333, 0.5, 0.261], ["H", 0.5, 0.8333, 0.261], ["H", 0.6667, 0.6667, 0.261], ["H", 0.6667, 0.1667, 0.261], ["H", 0.8333, 0.5, 0.261], ["H", 0.0, 0.8333, 0.261], ["H", 1.0, 0.3333, 0.261], ["O", 0.5116, 0.9825, 0.6467], ["O", 0.1751, 0.2107, 0.9094], ["O", 0.6306, 0.299, 0.8491], ["O", 0.4957, 0.3365, 0.9123], ["O", 0.0326, 0.7739, 0.8023], ["Sn", 0.4032, 0.7121, 0.798], ["O", 0.5196, 0.6341, 0.7834], ["Sn", 0.209, 0.8472, 0.8261], ["O", 0.3135, 0.9583, 0.7534], ["O", 0.4632, 0.4752, 0.6469], ["O", 0.6697, 0.6368, 0.9102], ["O", 0.5975, 0.1335, 0.9089], ["Sn", 0.1339, 0.0378, 0.8831], ["Sn", 0.004, 0.1349, 0.9358], ["O", 0.0855, 0.675, 0.7414], ["O", 0.3689, 0.5388, 0.9135], ["O", 0.6403, 0.1944, 0.793], ["Sn", 0.0409, 0.2955, 0.8448], ["O", 0.1452, 0.6879, 0.8557], ["O", 0.6593, 0.8248, 0.6515], ["O", 0.4771, 0.6234, 0.6995], ["O", 0.3422, 0.2309, 0.7552], ["Sn", 0.4768, 0.3154, 0.6706], ["O", 0.5054, 0.0174, 0.9583], ["O", 0.9212, 0.8108, 0.7548], ["O", 0.7904, 0.4529, 0.7629], ["O", 0.1411, 0.3245, 0.9577], ["O", 0.3274, 0.1679, 0.9611], ["O", 0.9389, 0.3806, 0.8669], ["O", 0.2848, 0.0185, 0.9031], ["Sn", 0.7577, 0.2889, 0.7362], ["Sn", 0.8074, 0.9854, 0.8771], ["Sn", 0.8631, 0.0523, 0.7317], ["O", 0.7609, 0.9321, 0.7703], ["Ga", 0.4435, 0.5749, 0.7426], ["O", 0.6356, 0.6282, 0.7369], ["O", 0.3907, 0.1249, 0.6913], ["Ga", 0.405, 0.0013, 0.718], ["O", 0.5548, 0.1705, 0.7378], ["O", 0.8463, 0.1416, 0.9078], ["Sn", 0.6752, 0.6224, 0.8675], ["O", 0.7977, 0.4418, 0.9045], ["Sn", 0.0514, 0.8213, 0.7246], ["O", 0.8417, 0.1373, 0.9613], ["Sn", 0.007, 0.5975, 0.7806], ["O", 0.6379, 0.4721, 0.6931], ["Sn", 0.0697, 0.3026, 0.777], ["O", 0.2143, 0.8611, 0.6444], ["O", 0.0837, 0.905, 0.8493], ["Sn", 0.6619, 0.9821, 0.6747], ["Sn", 0.1961, 0.0087, 0.6692], ["O", 0.355, 0.6797, 0.7516], ["Sn", 0.9852, 0.3284, 0.6759], ["O", 0.839, 0.1915, 0.7592], ["Sn", 0.432, 0.1381, 0.7746], ["O", 0.0297, 0.5069, 0.9591], ["O", 0.216, 0.8608, 0.6974], ["Sn", 0.7198, 0.0659, 0.7976], ["O", 0.8464, 0.6141, 0.8577], ["O", 0.7286, 0.0874, 0.8538], ["O", 0.7543, 0.6353, 0.8071], ["O", 0.1492, 0.3627, 0.6482], ["Ga", 0.1843, 0.5709, 0.7337], ["O", 0.6552, 0.8524, 0.9609], ["O", 0.9193, 0.1892, 0.8097], ["O", 0.7883, 0.641, 0.6471], ["Sn", 0.5408, 0.6869, 0.9351], ["Sn", 0.7108, 0.3992, 0.8058], ["O", 0.0464, 0.1323, 0.7569], ["Ga", 0.0065, 0.8101, 0.9432], ["O", 0.0454, 0.4531, 0.7602], ["O", 0.3531, 0.0472, 0.8175], ["O", 0.2101, 0.4188, 0.8693], ["O", 0.0187, 0.2143, 0.7064], ["O", 0.6445, 0.3209, 0.9593], ["Sn", 0.3501, 0.3703, 0.8899], ["O", 0.4038, 0.7002, 0.842], ["O", 0.3281, 0.1759, 0.6432], ["Sn", 0.6802, 0.4837, 0.9352], ["O", 0.5016, 0.3197, 0.8028], ["Sn", 0.3232, 0.505, 0.6717], ["O", 0.8309, 0.1603, 0.6515], ["O", 0.6244, 0.868, 0.9062], ["O", 0.9996, 0.9793, 0.9604], ["O", 0.3309, 0.6709, 0.6486], ["Sn", 0.7385, 0.2526, 0.8786], ["Ga", 0.9114, 0.7656, 0.8313], ["Sn", 0.7317, 0.7332, 0.7721], ["O", 0.7764, 0.8176, 0.8514], ["O", 0.0041, 0.1096, 0.859], ["O", 0.3616, 0.6643, 0.96], ["O", 0.864, 0.3941, 0.7007], ["Ga", 0.3438, 0.8325, 0.6659], ["O", 0.031, 0.9895, 0.6489], ["Ga", 0.258, 0.607, 0.866], ["O", 0.4938, 0.4738, 0.8582], ["Sn", 0.691, 0.6858, 0.6932], ["O", 0.961, 0.475, 0.6492], ["O", 0.6512, 0.3354, 0.6486], ["Sn", 0.1908, 0.5173, 0.9393], ["Sn", 0.9846, 0.5941, 0.8863], ["O", 0.1074, 0.0187, 0.709], ["O", 0.7615, 0.8921, 0.7034], ["O", 0.9435, 0.9655, 0.9058], ["Sn", 0.4341, 0.1396, 0.9313], ["O", 0.5456, 0.5342, 0.9598], ["O", 0.8383, 0.6556, 0.9589], ["Sn", 0.2082, 0.221, 0.7264], ["O", 0.1603, 0.8331, 0.961], ["O", 0.1646, 0.5075, 0.6959], ["Ga", 0.4412, 0.2254, 0.8382], ["O", 0.3194, 0.3308, 0.6918], ["O", 0.7404, 0.1148, 0.7088], ["Sn", 0.8181, 0.5092, 0.6715], ["O", 0.1586, 0.5899, 0.9026], ["O", 0.2999, 0.208, 0.8609], ["O", 0.5265, 0.9164, 0.7991], ["O", 0.9102, 0.4756, 0.8144], ["O", 0.8879, 0.6928, 0.6982], ["O", 0.2192, 0.708, 0.7988], ["O", 0.1734, 0.3978, 0.8121], ["Sn", 0.6677, 0.0269, 0.9358], ["O", 0.4694, 0.8953, 0.6978], ["O", 0.2545, 0.4122, 0.7454], ["O", 0.0009, 0.7595, 0.9058]]}, "definitions": "The barrier for holes is the channel's valence edge less the insulator's, and that for electrons is the insulator's conduction edge less the channel's. By our own rule, the glass's valence edge passes over one filled level for every 20 anions, which in oxides usually puts it 0.2 to 0.7 eV under the highest, and with nitrogen can put it further. Its conduction edge passes over up to as many empty levels that are spread over fewer than ten atoms.", "notes_on_the_results": {"known_limit": "Against 12 measured cases on GaN and SiC, ten of this method's conduction edges were within about 0.8 eV, as often high as low. MgO's was about 3 eV too low, and that of an oxide of Al and Ti 1.5 eV too high. So a change in the barrier for electrons between insulators was no better than predicting none. "}, "run_times": ["r²SCAN and HSE06 on the channel's crystal (4 atoms): 11 s on 16 vCPUs (Intel Xeon).", "melt, quench and vibrations of the glass with PET-MAD, 6 runs (116 atoms): 1,945 to 2,359 s each on 4 vCPUs (AMD EPYC, Intel Xeon).", "r²SCAN relaxation of the glass in the DFT code, 6 runs (116 atoms): 123 to 520 s each on 16 vCPUs (AMD EPYC, Intel Xeon).", "levels of the glass in the DFT code, once with HSE06 and twice with dielectric-dependent PBE0, 6 runs (116 atoms): 634 to 884 s each on 16 vCPUs (Intel Xeon).", "melt and quench of the insulator on the channel with PET-MAD, 10 runs (293 atoms): 682 to 1,850 s each on 16 vCPUs (AMD EPYC, Intel Xeon).", "r²SCAN relaxation of the stack in the DFT code, 10 runs (383 atoms): 362 to 618 s each on 16 vCPUs (AMD EPYC, Intel Xeon)."]}